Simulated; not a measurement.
{"formula": "Mg2Cu3Ge2", "space_group": "C2/m", "property": "plasma frequency and Fermi velocity", "method": {"name": "r²SCAN", "program": "The DFT code and BoltzTraP2 26.3.1", "known_error": "In our tests on 28 metals, its plasma frequencies missed the measured ones by 13% in the median and were mostly too high, most of all in the magnets Fe and FeSn, at 1.7 and 2.6 times the measured."}, "notes": ["BoltzTraP2 interpolated the bands from 518 irreducible k-points. The sums over the Fermi surface are at 300 K, without spin–orbit coupling. The plasma frequency is Drude's, unscreened. All electrons are taken to have one mean free path λ, which isn't calculated. Correlations that make electrons heavier are left out."], "values": {"plasma_frequency_eV": 5.36, "rms_fermi_velocity_1e5_m_per_s": 7.73, "resistivity_times_mean_free_path_1e-16_ohm_m2": 14.3, "lowest_plasma_frequency_eV": 4.66, "highest_plasma_frequency_eV": 5.94, "resistivity_times_mean_free_path_along_best_axis_1e-16_ohm_m2": 11.4, "resistivity_times_mean_free_path_along_worst_axis_1e-16_ohm_m2": 18.2}, "structure": {"cell": {"a": 9.543, "b": 3.938, "c": 6.328, "beta": 113.96}, "sites": [["Mg", "4i", 0.366, 0, 0.2477], ["Cu", "2a", 0, 0, 0], ["Cu", "4i", 0.1077, 0, 0.4307], ["Ge", "4i", 0.3505, 0, 0.7859]], "relaxed_in": "r²SCAN", "starting_structure": "a calculated one from the Alexandria database"}, "ground_state": {"method": "r²SCAN", "program": "dft", "energy_above_hull_meV_per_atom": 101, "magnetic_order": "none"}, "notes_on_the_results": {"notes": ["The plasma frequency is 5.94 eV at 16° from the normal to the ab plane, 5.42 along b and 4.66 at 16° from a, with a root mean square of 5.36. On their own k-mesh, these sums have 0.29 states per eV and atom at the Fermi level.", "The resistivity times λ is 11.4 × 10⁻¹⁶ Ω m² at 18° from the normal to the ab plane, 14.8 along b and 18.2 at 18° from a, with a harmonic mean of 14.3."]}, "run_times": {"this_property": ["r²SCAN single point with band energies, 3 runs (7 atoms, 480 k-points): from 13 s (bands at 218 k-points) to 18 s (bands at 320 k-points) on 16 vCPUs (Intel Xeon), summing to 46 s.", "BoltzTraP2, band interpolation and Boltzmann transport, 2 runs (7 atoms, 4 bands): 7 s (218 irreducible k-points) and 8 s (518 irreducible k-points) on 4 vCPUs (AMD EPYC).", "Together these used 13 vCPU-minutes."]}}